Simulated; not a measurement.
{"formula": "Fe7Ge", "space_group": "I4/mmm", "property": "optical response and colour of a metal", "method": {"name": "r²SCAN", "program": "dft", "known_error": "In our tests on 21 metals, its reflectance near 633 nm missed the measured one by 4 percentage points in the median, but by 19 to 28 in copper, TiN and AuAl₂, and in an earlier test by 38 in VN."}, "notes": ["The spectrum is that of independent particles, without local fields or spin–orbit coupling. The free electrons' damping isn't calculated, but taken as 0.1 eV. The transitions between bands are smeared by 0.1 eV, and their lifetimes, which would smooth peaks and dips, are left out.", "A reflectance is a flat surface's at normal incidence, and the colour is that of its mirror reflection in daylight. They and ε are means over polarisations. The film is free-standing and has that mean ε, and the sunlight is AM1.5G. The sphere is far smaller than the wavelength, and a value for a range is a mean over photon energy.", "These are the figures of the magnetic order that is given, and can change much with that order. The plasma energy and colour can be far off if the moments are false.", "The lowest plasmon is taken as the first energy at which ε₁ rises through zero with an ε₂ under 2, or under 5 if that zero is sharp. The strongest peak of energy loss can lie far higher. Over 8 eV ε₁ often grazes zero, so the plasmon can be many eV wide, and another zero could have counted. Its energy hasn't been tested against measurement.", "The remaining notes are on the crystal's structure and ground state.", "r²SCAN puts the magnetic metals Cr, Fe and Co too low in energy beside many of their compounds, so one that has been made can seem unstable, most of all where that element is among its competing phases.", "r²SCAN can give a metal moments that are too large, or that the real one lacks, and can choose the wrong order."], "values": {"unscreened_plasma_energy_of_free_electrons_eV": 4.98, "least_unscreened_plasma_energy_over_polarisations_eV": 4.68, "polarisation_of_plasmon_and_onset": "none, as they are those of the mean ε", "lowest_plasmon_eV": 18.47, "interband_onset_eV": null, "reflectance_percent": {"450 nm": 54, "550 nm": 58, "633 nm": 60, "650 nm": 60}, "permittivity_at_633_nm": {"ε1": -5.9, "ε2": 20}, "interband_ε2": {"0.5 eV": 91, "0.75 eV": 46, "1 eV": 34, "1.25 eV": 32, "1.5 eV": 28, "2 eV": 19, "3 eV": 13, "5 eV": 6.3}, "plasmonic_quality_−ε1/ε2_at_633_nm": 0.29, "colour_CIELAB": {"L*": 81, "a*": 0, "b*": 3, "C*": 3}, "sunlight_absorbed_by_an_opaque_piece_percent": 36, "daylight_through_a_10_nm_film_percent": 23, "width_of_hyperbolic_range_eV": 0.0, "absorption_of_a_small_sphere_in_water_um2_per_um3": {"400 to 700 nm": 16, "700 to 1350 nm": 4.6}, "mean_interband_ε2_from_800_to_2500_nm": 41}, "structure": {"cell": {"a": 3.524, "c": 15.64}, "sites": [["Fe", "2a", 0, 0, 0], ["Fe", "4e", 0, 0, 0.2478], ["Fe", "8g", 0, 0.5, 0.1233], ["Ge", "2b", 0, 0, 0.5]], "relaxed_in": "r²SCAN", "starting_structure": "a calculated one from the Alexandria database"}, "ground_state": {"method": "r²SCAN", "program": "dft", "energy_above_hull_meV_per_atom": 66, "magnetic_order": "ferromagnetic"}, "notes_on_the_results": {"notes": ["The free electrons' plasma energy is 4.98 eV (5.1 across c and 4.7 along c). The mean ε₁ first rises through zero at 6.46 eV, but with an ε₂ of 4.7 that is too damped to count as a plasmon. With such a loss a zero counts only if its width is under a fifth of its energy, and this one's width is 2.33 eV. The lowest zero that is sharp, or has little loss, is the plasmon at 18.47 eV.", "Up to 8 eV, the mean ε₂ of the transitions between bands has a local peak of 6.1 at 6.9 eV. It is already over 1 at 0.3 eV, the lowest energy that is looked at, so no onset is given. A clear window, in which it stays under 1 just above the plasmon, is looked for only where the plasmon lies under 5 eV.", "The absorption of a small sphere of it in water has no strong, clear peak between 0.5 and 5 eV, but rises to 78 μm² per μm³ by 5 eV. The sphere's plasmon needs ε₁ near −3.5 and a small ε₂.", "From 6.81 eV to 7.38 eV, ε₁ is negative for one polarisation and positive for another, and that is the widest of several such stretches. But to count as hyperbolic it has to be larger in size than ε₂ in both, and no such range is 0.05 eV wide. Within that stretch it comes nearest at 6.99 eV, where ε is −0.84 + 6.1i across c and 0.84 + 5.9i along c."]}, "run_times": {"this_property": ["r²SCAN single point with independent-particle optics (8 atoms, 1,125 k-points, 67 empty bands, spin-polarised): 26 min on 4 vCPUs (AMD EPYC)."]}}